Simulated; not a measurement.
{"formula": "Np2Rh3Ir3", "space_group": "Pmmm", "property": "Mössbauer parameters", "of": {"nucleus": "237Np"}, "method": {"name": "r²SCAN", "program": "dft", "known_error": "In our tests its isomer shifts missed 6 measured ones by 6 mm/s on average, of a range of 92."}, "notes": ["The parameters are for atoms at rest. They are calculated with harder PAW data than usual. Velocities are for the γ ray of 59.54 keV. The coupling is eQVzz, for the ground level's tabulated quadrupole moment Q of +3886 mb (Stone, IAEA, INDC(NDS)-0833, 2021).", "The isomer shift is against NpAl₂, from the density at the nucleus by a straight line that is fitted to the measured shifts of 6 sites. So few sites, of which only one is in a metal, make the known error itself unsure. The one of Np(VI) was missed by 16 mm/s when it was left out of the fit. We haven't compared this nucleus's calculated couplings with measured ones.", "Spin–orbit coupling is left out, which can move the gradients at and beside Np and Ir. In our tests it moved some heavy elements' by next to nothing, and Bi's in Bi₂Se₃ by over half.", "The gradients are those of the magnetic state, whose order, uneven filling of the orbitals or slight distortion can give a site a gradient or an asymmetry that the structure's symmetry forbids.", "The remaining notes are on the crystal's structure and ground state.", "A partly filled 5f shell has several states in r²SCAN, and a calculation can end in one that is up to 0.1 eV per atom above the lowest, with another gap and another ranking of the magnetic orders. In our tests, r²SCAN's volumes for metals with moments on uranium, plutonium or americium ran from 6% too small to 15% too large.", "The ground state's moments on neptunium are the spins alone, without the orbital moments that spin–orbit coupling brings. The real moments on neptunium, and their order, may be quite different, and in many such metals they vanish.", "DFT can miss strong correlation in the 5f bands of neptunium, so the real states at the Fermi level may be quite different.", "r²SCAN can give a metal moments that are too large, or that the real one lacks, and can choose the wrong order."], "caution": "The crystal's structure or ground state is in some doubt; see the notes after the results.", "values": {"sites": {"Np": {"isomer_shift_mm_per_s": -32, "quadrupole_coupling_mm_per_s": null}}}, "structure": {"cell": {"a": 4.041, "b": 4.027, "c": 8.052}, "sites": [["Np", "2q", 0, 0, 0.2485], ["Rh", "1e", 0, 0.5, 0], ["Rh", "2t", 0.5, 0.5, 0.2509], ["Ir", "1b", 0.5, 0, 0], ["Ir", "1d", 0.5, 0, 0.5], ["Ir", "1g", 0, 0.5, 0.5]], "relaxed_in": "r²SCAN", "starting_structure": "a calculated one from the Alexandria database"}, "ground_state": {"method": "r²SCAN", "program": "dft", "energy_above_hull_meV_per_atom": 10, "magnetic_order": "antiferromagnetic"}, "notes_on_the_results": {"notes": ["At Np the calculation gives a quadrupole coupling eQVzz of −6.00 mm/s, from Vzz = −3.07 along c and η = 0.85, with Vzz in 10²¹ V/m².", "No quadrupole coupling is given as a value, since the f shell may be partly filled, and this calculation can't be relied on for which of its orbitals are filled.", "No hyperfine field is given, since at Np it usually comes mostly from the 5f electrons' orbital moment, which needs spin–orbit coupling.", "The remaining notes are on the crystal's structure and ground state.", "Spin–orbit coupling takes the ground state's density of states at the Fermi level from 0.92 to 1.40 per eV per atom. So large a change may come from a sharp peak, and is then unreliable."]}, "run_times": {"this_property": ["r²SCAN single point with electric field gradients, 2 runs (8 atoms, spin-polarised, 800 eV cutoff): 9.3 min (1,452 k-points) and 19 min (2,800 k-points) on 16 vCPUs (Intel Xeon)."]}}